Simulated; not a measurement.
{"formula": "Ba2AgIn4Sn3", "space_group": "P-4m2", "property": "optical response and colour of a metal", "method": {"name": "r²SCAN", "program": "dft", "known_error": "In our tests on 21 metals, its reflectance near 633 nm missed the measured one by 4 percentage points in the median, but by 19 to 28 in copper, TiN and AuAl₂, and in an earlier test by 38 in VN."}, "notes": ["The spectrum is that of independent particles, without local fields or spin–orbit coupling. The free electrons' damping isn't calculated, but taken as 0.1 eV. The transitions between bands are smeared by 0.1 eV, and their lifetimes, which would smooth peaks and dips, are left out.", "A reflectance is a flat surface's at normal incidence, and the colour is that of its mirror reflection in daylight. They and ε are means over polarisations. The film is free-standing and has that mean ε, and the sunlight is AM1.5G. The sphere is far smaller than the wavelength, and a value for a range is a mean over photon energy. The dip is the lowest clear local minimum from 390 to 750 nm, and its place is only rough.", "The lowest plasmon is taken as the first energy at which ε₁ rises through zero with an ε₂ under 2, or under 5 if that zero is sharp. The strongest peak of energy loss can lie far higher. Over 8 eV ε₁ often grazes zero, so the plasmon can be many eV wide, and another zero could have counted. Its energy hasn't been tested against measurement.", "The remaining notes are on the crystal's structure and ground state.", "r²SCAN puts grey tin, the reference for Sn, about 0.1 eV per atom too far below white tin, the metal (against the real difference in Mehl et al., arXiv:2010.07168). So a metal's formation energy can be about 0.1 eV too high for each Sn atom, as our fit to measured intermetallics also finds, with a wide scatter. That changes its energy above the hull only where elemental Sn is a competing phase."], "values": {"unscreened_plasma_energy_of_free_electrons_eV": 3.12, "least_unscreened_plasma_energy_over_polarisations_eV": 1.21, "polarisation_of_plasmon_and_onset": "across c", "lowest_plasmon_eV": 10.71, "interband_onset_eV": null, "reflectance_percent": {"450 nm": 59, "550 nm": 58, "633 nm": 55, "650 nm": 55}, "permittivity_at_633_nm": {"ε1": -0.23, "ε2": 21}, "dip_in_reflectance": {"wavelength_nm": 650, "reflectance_percent": 55}, "interband_ε2": {"0.5 eV": 59, "0.75 eV": 38, "1 eV": 29, "1.25 eV": 30, "1.5 eV": 31, "2 eV": 21, "3 eV": 14, "5 eV": 4.4}, "plasmonic_quality_−ε1/ε2_at_633_nm": 0.01, "colour_CIELAB": {"L*": 80, "a*": -1, "b*": -1, "C*": 2}, "sunlight_absorbed_by_an_opaque_piece_percent": 39, "daylight_through_a_10_nm_film_percent": 20, "width_of_hyperbolic_range_eV": 0.0, "absorption_of_a_small_sphere_in_water_um2_per_um3": {"400 to 700 nm": 14, "700 to 1350 nm": 4.9}, "mean_interband_ε2_from_800_to_2500_nm": 35}, "structure": {"cell": {"a": 5.127, "c": 11.557}, "sites": [["Ba", "2g", 0, 0.5, 0.2389], ["Ag", "1a", 0, 0, 0], ["In", "1c", 0.5, 0.5, 0.5], ["In", "1d", 0, 0, 0.5], ["In", "2g", 0, 0.5, 0.8807], ["Sn", "1b", 0.5, 0.5, 0], ["Sn", "2g", 0, 0.5, 0.6324]], "relaxed_in": "r²SCAN", "starting_structure": "a calculated one from the Alexandria database"}, "ground_state": {"method": "r²SCAN", "program": "dft", "energy_above_hull_meV_per_atom": 59, "magnetic_order": "none"}, "notes_on_the_results": {"notes": ["The free electrons' plasma energy is 3.12 eV (3.7 across c and 1.2 along c). The plasmon is given for light polarised across c, where the crystal conducts best. That polarisation's ε₁ first rises through zero at 1.20 eV, but with an ε₂ of 25 that is too damped to count as a plasmon. The lowest zero that is sharp, or has little loss, is the plasmon at 10.71 eV.", "For light polarised across c, the ε₂ of the transitions between bands is already over 1 at 0.3 eV, the lowest energy that is looked at, so no onset is given. A clear window, in which it stays under 1 just above the plasmon, is looked for only where the plasmon lies under 5 eV.", "At 633 nm, by axis, ε is −2.6 + 21i across c and 4.4 + 22i along c. Depending on the polarisation, it reflects 57% across c and 52% along c, a contrast of 5 points.", "The absorption of a small sphere of it in water has no strong, clear peak between 0.5 and 5 eV, but rises to 118 μm² per μm³ by 5 eV. The sphere's plasmon needs ε₁ near −3.5 and a small ε₂.", "From 1.36 eV to 2.33 eV, ε₁ is negative for one polarisation and positive for another, and that is the widest of several such stretches. But to count as hyperbolic it has to be larger in size than ε₂ in both, and no such range is 0.05 eV wide. Within that stretch it comes nearest at 2.15 eV, where ε is −4.1 + 21i across c and 4.8 + 24i along c."]}, "run_times": {"this_property": ["r²SCAN single point with independent-particle optics (10 atoms, 196 k-points, 98-point k-mesh for the optics, 160 bands, k·p interpolation between the k-points): 1.9 min on 4 vCPUs (AMD EPYC)."]}}